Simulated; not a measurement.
{"molecule": "InH3(C2H4)", "what": "The cross section and rate for the ionisation of (ethylene)trihydridoindium by electrons, with its polarisability, in the gas", "formula": "C2H7In", "ligands": {"C2H4": "ethylene"}, "about": "Each species is calculated as one molecule in vacuum, in its lowest form found. Molecules are chosen to fill series, and some have never been made.", "series": ["The ions of MH3(C2H4), in the gas", "The ions of In(C2H4)X3, in the gas", "The ions of InH3L (L neutral), in the gas"], "method": {"structure": "The lowest form found of the neutral, a singlet, from starts that the learned potential OrbMol-v2 proposed. It was relaxed in ωB97X-D3(BJ), in PySCF.", "cross_section": "The binary-encounter-Bethe (BEB) model of Kim and Rudd (Phys. Rev. A 50, 3954), a formula with no fitted constant, on the binding and kinetic energies of Hartree–Fock orbitals from PySCF 2.15.1. Those are in def2-TZVP. The level with the largest share (100%) of the orbital that ωB97X-D3(BJ)'s ion lacks is moved to ωB97M-V's vertical ionisation energy, as is any that lies above that, and the others keep Hartree–Fock's energies, which are often too deep. The rates depend strongly on those levels, so they're rougher than the peak. It's the total over all the ions that a collision gives, but leaves out excitation followed by autoionisation. Orbitals of like energies are listed together. Atoms beyond Ne have that basis uncontracted, and SBKJC core potentials, after Huo and Kim (Chem. Phys. Lett. 319, 576). Ionisation from those cores is left out.", "on_G₀W₀'s_levels": "The same sum, on ωB97X-D3(BJ)'s orbitals in that basis, with their binding energies from PySCF's G₀W₀ (density-fitted, by analytic continuation), and with no level moved. Each estimates a band of the photoelectron spectrum, without spin–orbit coupling, though beyond about 20 eV a real band often breaks up into satellites. Levels that DFT puts deeper than 40 eV only keep DFT's energies, and are marked so. A level's make-up is Löwdin's, in the free atoms' orbitals.", "dipole_and_polarisability": "ωB97M-V without its VV10 term, in PySCF, with all electrons in x2c-TZVPPall and diffuse functions. The polarisability is the electronic part alone, from the dipole in small static fields."}, "checks_against_measurements": ["On 13 measured peak cross sections of main-group molecules (etchants, CO2 and halides of Si, Ga, Ge and Sn), BEB on Hartree–Fock's levels is off by a mean of 1.54 Å² (20.6%), and it misses the limits that were set beforehand (20% in values, 50% in their differences, and 85% of those with the right sign). Its mean signed error is -9.8%, and its largest is 3.71 Å². Its differences between related molecules are 38% off, and 10 of the 11 that are clearly not zero have the right sign. On those 13, BEB on G₀W₀'s levels is off by 22.7%, and misses the limits too. On 7 more (alcohols, oxides of nitrogen and C2H2), which are too few to judge, the two are off by 12.5% and 20.6%, or 16.1% and 19.5% with a rough value for SiMe4.", "The rates, and the cross sections away from the peak, aren't checked.", "On 240 measured photoelectron bands up to 20 eV, of 50 small closed-shell molecules with no metal (matched in order), G₀W₀ is off by a mean of 0.24 eV (1.6%) and at most 1.0 eV, which passes the limit of 3% that was set beforehand. On 58 measured first bands of closed shells, many with heavy atoms, G₀W₀ is off by a mean of 0.15 eV (1.3%) and at most 0.5 eV, which passes the limit of 3% that was set beforehand. Radicals' aren't checked.", "On 16 measured polarisabilities (of hydrides, halides, three metallocenes and OsO4), ωB97M-V is off by a mean of 0.31 Å³ (3.6%), which passes the limit of 6% that was set beforehand, as do its trends. It had no case like this one, so this counts as unchecked."], "vertical_ionisation_energy_eV": {"ωB97M-V": 10.06, "PBE0-D3(BJ)": 9.8, "r²SCAN-D4": 9.71, "B2GP-PLYP-D3(BJ)": 9.92, "CCSD(T)": 10.03}, "Hartree–Fock_orbitals_[binding_eV,kinetic_eV,electrons]": [[10.6, 18.1, 4, "moved to the ionisation energy"], [11.3, 26.8, 2], [14.8, 28.9, 2], [15.1, 15.8, 2], [17.1, 34.8, 2], [18.6, 25.5, 2], [22.6, 34.1, 2], [27.3, 121.1, 10], [29.5, 41.8, 2], [96.7, 89.6, 6], [144.0, 59.7, 2], [306.7, 435.9, 4]], "BEB_cross_section_Å²": {"12 eV": 0.764, "15 eV": 2.08, "20 eV": 4.39, "30 eV": 7.51, "50 eV": 10.1, "70 eV": 10.5, "100 eV": 10.2, "200 eV": 8.11, "500 eV": 4.85, "1000 eV": 2.98}, "its_peak": {"eV": 71, "Å²": 10.5}, "BEB_rate_coefficient_for_Maxwellian_electrons_m³_per_s": {"kT = 2 eV": {"value": 3.6e-16, "with_the_methods'_highest_and_lowest_ionisation_energies": [3.6e-16, 4.4e-16]}, "kT = 3 eV": {"value": 2.7e-15, "with_the_methods'_highest_and_lowest_ionisation_energies": [2.7e-15, 3.1e-15]}, "kT = 5 eV": {"value": 1.6e-14, "with_the_methods'_highest_and_lowest_ionisation_energies": [1.6e-14, 1.8e-14]}, "kT = 10 eV": {"value": 7.8e-14, "with_the_methods'_highest_and_lowest_ionisation_energies": [7.8e-14, 8.3e-14]}}, "on_G₀W₀'s_levels": {"G₀W₀_levels_[binding_eV,kinetic_eV,electrons,make-up]": [[10.2, 19.0, 4, "66% H 1s, 29% In 5p"], [11.3, 28.6, 2, "77% C 2p"], [14.0, 29.2, 2, "50% C 2p, 48% H 1s"], [14.4, 17.2, 2, "44% In 5s, 36% H 1s"], [15.8, 35.3, 2, "69% C 2p, 25% H 1s"], [17.3, 25.9, 2, "66% C 2p, 28% H 1s"], [20.5, 35.3, 2, "36% H 1s, 34% C 2s"], [23.9, 119.5, 10, "98% In 4d"], [25.6, 42.1, 2, "63% C 2s, 21% H 1s"], [84.6, 89.9, 6, "100% In 4p", "DFT's"], [127.7, 60.5, 2, "99% In 4s", "DFT's"], [280.6, 435.4, 4, "99% C 1s", "DFT's"]], "BEB_cross_section_Å²": {"12 eV": 0.688, "15 eV": 2.05, "20 eV": 4.51, "30 eV": 7.98, "50 eV": 10.7, "70 eV": 11.2, "100 eV": 10.9, "200 eV": 8.68, "500 eV": 5.2, "1000 eV": 3.2}, "its_peak": {"eV": 71, "Å²": 11.2}, "BEB_rate_coefficient_for_Maxwellian_electrons_m³_per_s": {"kT = 2 eV": 3.4e-16, "kT = 3 eV": 2.7e-15, "kT = 5 eV": 1.7e-14, "kT = 10 eV": 8.2e-14}, "agreement": "Its first level, at 10.19 eV, is 1% above ωB97M-V's vertical ionisation energy without its spin–orbit shift. Its peak is 7% above that on Hartree–Fock's levels, and its rate at kT = 3 eV is 2% below theirs."}, "in_ωB97M-V": {"dipole_moment_D": 2.3, "mean_polarisability_Å³": 10.3}, "atoms_in_ωB97X-D3(BJ)_Å": "In 0.000 0.000 0.000; H 1.623 0.584 -0.029; H -0.995 0.313 1.373; H -0.737 -0.542 -1.461; C 0.799 -2.685 0.185; C 0.683 -2.301 1.458; H 1.713 -2.517 -0.376; H -0.007 -3.198 -0.329; H 1.499 -1.807 1.976; H -0.221 -2.487 2.027", "run_times": ["ωB97X-D3(BJ) relaxations of a neutral species, with its vibrations, and its single points in four functionals and with spin–orbit coupling, and its ions at that structure, its Hartree–Fock orbitals and its dipole in small fields, in PySCF (10 atoms): 295 s on 4 vCPUs (AMD EPYC).", "ωB97X-D3(BJ) single points of a neutral and its cation, with the neutral's Hartree–Fock orbitals and G0W0 levels, in PySCF (10 atoms): 19 s on 4 vCPUs (AMD EPYC)."]}